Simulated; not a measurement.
{"formula": "GaN", "crystal": "GaN", "space_group": "P6_3mc", "property": "how much a point defect lowers the lattice thermal conductivity", "of": {"defect": "Ta between the atoms", "charge": 3, "unpaired_electrons": 0, "masses_amu": {"Ta": 180.9}, "1e20_per_cm3_as_percent_of_the_atoms": 0.11}, "series": ["Defects between the atoms in GaN, at a charge of +3, as scatterers of heat", "Ta between the atoms in GaN, at each charge, as a scatterer of heat", "Ta between the atoms in different crystals, at a charge of +3, as a scatterer of heat"], "method": {"programs": "VASP 6.6.1 for the forces, phono3py 4.13 for three-phonon scattering and the Boltzmann equation, FourPhonon 1.3 for four-phonon scattering, and our own scripts for the sum over the three lowest branches, isotope scattering (by Tamura's formula), relaxations, force constants and T-matrix", "steps": ["The defect's spin and starting structure were taken from a separate search of ours in VASP, among several structures. ", "It was relaxed in r²SCAN in supercells of 72 and 192 sites, and from r²SCAN's structure in HSE06 and in PBEsol in 72, each at that method's own lattice constants, in a uniform background charge. Since one k-point can distort a defect in the small supercell, r²SCAN relaxed it there with 3 symmetric ones, and the force that one alone then leaves was taken out of the other two methods' relaxations. Its distances and stretching constants are given for the large supercell in r²SCAN, and for the small one in the other two.", "In each of those, force constants were calculated for the guest and its first neighbours, and for any far-moved or spin-bearing atoms and their neighbours, by moves of ±0.02 Å, with symmetry used for equivalent atoms. In r²SCAN's small supercell that was done for the nearest 20 atoms, out to about the second neighbours, and every method takes the outer ones' part from there. HSE06 and PBEsol take the change from the small supercell to the large one from r²SCAN. Further out, to about 9 Å, the change in the force constants comes from the defect's strain and the pure crystal's third-order constants.", "Each phonon's rate of scattering is the T-matrix's, which holds to all orders for one defect in an endless crystal (after Mingo and others, 2010). It's averaged over the defect's orientations, multiplied by the concentration, and added to the phonon's other rates. A rate that is given for a frequency is a weighted mean over the phonons within about 12% of it, each scaled to it as the fourth power (or within about 20% and as the square, for the pure crystal's). So near a sharp resonance it can be far from the rate at that very frequency. Mass and bonds interfere, so their separate parts don't add up to the whole. A resonance here is a frequency at which one scattering channel's phase shift rises through an odd multiple of π/2, where that channel scatters as strongly as it can. It may be sharp or very broad, and is counted only if the shift goes on by at least 0.1π before it falls back. The shifts are found with the crystal's spectrum smoothed over about 0.2% of its highest frequency, so a resonance that needs a sharper feature of that spectrum, such as a flat band's edge, isn't counted. In 200 tests on coarser grids of frequencies and wavevectors, 96% gave the same result within 3%. In the others the lowest resonance moved by up to 60%, or was found on only one grid.", "The pure crystal was relaxed in each method, at 0 K and with no thermal expansion. HSE06's was relaxed in r²SCAN with the hybrid's change in the forces and stress added, as found in a supercell of 72 atoms.", "Its harmonic force constants come from moving each atom by ±0.02 Å, in r²SCAN in a supercell of 192 atoms. HSE06's and PBEsol's are those, plus the method's own difference from r²SCAN in 72 atoms. Each supercell has one k-point, away from Γ, and a cutoff of 420 eV. The dipoles' long-range part has VASP's Born charges in PBEsol, and the electronic permittivity in r²SCAN from our DFT code. It's multiplied by 1.05 in HSE06 and 0.91 in PBEsol, as fitted to their distant force constants.", "Its third- and fourth-order constants were fitted to the forces in small, randomly shaken supercells, in r²SCAN and in PBEsol. HSE06 has no fit of its own. It takes r²SCAN's, with the third order multiplied by 0.99, the ratio of the two methods' cubic forces in one shaken supercell.", "The conductivity is the lattice's alone, with three-phonon, four-phonon and natural isotope scattering, and is a mean over directions unless one is named. Relaxation times were summed over a mesh of 10,935 wavevectors, except in the three lowest branches, which our own script summed over 6,000 distinct ones that crowd towards Γ. There the three- and four-phonon rates are interpolated, with the three-phonon ones near Γ calculated on meshes two and four times as fine. For longer waves than were calculated, both are taken to fall as the square of the frequency. What the full solution of the Boltzmann equation adds to the relaxation times' result was taken from a mesh of 2,025 wavevectors, and the tunnelling between branches was added."], "known_error": "This method missed our pass mark against measurements at 300 K. For 11 impurities that give few free carriers, r²SCAN's added thermal resistivity is typically off by a factor of 1.6, either way, where the mark was 1.5. The worst three are off by 2.5 to 3, and the conductivity itself typically by 22%. Of 21 pairs of their samples that differ clearly, 15 are in the right order. A twelfth impurity gave no result. No interstitial is in that check. It's much worse for dopants that give free carriers. For five in Si, 3C-SiC and GaN, the measured added resistivity is typically four times r²SCAN's, and can be far more, probably because the carriers' own scattering is left out. So these values aren't those of a crystal with that many free carriers. The change in the force constants is cut off beyond the nearest atoms, in every method alike. Against r²SCAN's own forces for a frozen sound wave, on ten dopants, that put the bonds' part of the scattering off by about 10% in the middle of the acoustic band, and by a typical factor of 1.5 (2.7 at worst) at the lowest frequencies tested, either way. Against published calculations of 12 defects, r²SCAN's added resistivity is within 40% for nine. For three shallow dopants it's about two to four times smaller than theirs, which we haven't explained."}, "structure": {"host": {"sites_in_r²SCAN": [["Ga", "2b", 0.3333, 0.6667, 0.0], ["N", "2b", 0.3333, 0.6667, 0.3768]], "starting_structure": "a calculated one from the Materials Project"}, "the_guest's_place_in_r²SCAN_as_fractions_of_the_cell": [0.376, 0.688, 0.925], "nearby_atoms_in_r²SCAN_in_Å_from_the_guest_with_x_along_a_and_y_in_the_plane_of_a_and_b": [["Ta", 0.0, 0.0, 0.0], ["N", 1.59, -1.09, -0.39], ["N", -0.14, 1.92, -0.39], ["N", -1.74, -1.0, -0.22], ["N", -0.17, -0.09, 2.31], ["Ga", 1.5, 0.87, 1.71], ["N", -0.1, -0.06, -2.72], ["Ga", 1.56, -1.05, -2.38], ["Ga", -0.12, 1.88, -2.38], ["Ga", -1.76, -1.01, -2.24], ["Ga", 3.2, -0.09, 0.22], ["Ga", 1.53, 2.82, 0.22], ["Ga", -1.76, 2.76, 0.37], ["Ga", 1.51, -2.91, 0.37], ["Ga", -3.33, -0.05, 0.41], ["Ga", -1.71, -2.86, 0.41]]}, "notes": {"on all the methods": ["These values are for this defect alone, spread at random, with no clusters or precipitates. The higher concentrations may be far more than the crystal can dissolve.", "A charged defect comes with free carriers or with other defects that balance its charge, and their own scattering is left out, as is any heat that carriers conduct. For a shallow dopant, the free carriers can scatter more than the dopant does.", "The charge's pull on the ions is included only within the supercell. In 16 tests in r²SCAN, carrying it on to 11 Å by Coulomb's law typically raised the added resistivity by about 10% (from −4 to +21%), so it's probably a little low here, unless other charges screen that pull. The rates at the lowest frequencies typically rose by half, and at most nearly threefold, while some others fell. In 56 more tests it moved the lowest resonance by over 10% in about a tenth, and at most by a factor of two.", "Spin–orbit coupling is left out.", "In r²SCAN, the added resistivity at 1e20 per cm³ changes by 2.1% without the finest mesh of wavevectors, by relaxation times, and by 0.97% if the second neighbours' own force constants come from the strain alone.", "The pure crystal's own force constants and scattering rates were calculated once beforehand, in 599 core-hours, which the runs below leave out.", "VASP prints its BRMIX warning once in a charged cell's first, rough run, since that starts from neutral atoms' density. That one is harmless."], "on HSE06": ["One distortion of the atoms around the defect is nearly unstable, with 4.7% of its stiffness in the pure crystal. Small errors in the force constants then matter much, so these values are rough."], "on PBEsol": ["One distortion of the atoms around the defect is nearly unstable, with 4.6% of its stiffness in the pure crystal. Small errors in the force constants then matter much, so these values are rough."]}, "run_times": ["r²SCAN relaxation in VASP, 5 runs (73 to 193 atoms): 447 to 2,937 s each on 32 vCPUs (AMD EPYC).", "r²SCAN relaxation in VASP (73 atoms): 242 s on 16 vCPUs (AMD EPYC).", "r²SCAN force constants in VASP, 4 runs (73 atoms): 717 to 3,057 s each on 16 vCPUs (AMD EPYC, Intel Xeon).", "the change in the force constants, and the supercell's stability, 8 runs: 1 to 3 s each on 4 vCPUs (AMD EPYC, Intel Xeon).", "r²SCAN force constants in VASP, 6 runs (193 atoms): 2,594 to 4,942 s each on 32 vCPUs (AMD EPYC, Intel Xeon).", "the T-matrix, and the Boltzmann equation in phono3py, 3 runs: 192 to 395 s each on 16 vCPUs (AMD EPYC, Intel Xeon).", "the scattering's phase shifts, for any resonances, 3 runs: 79 to 97 s each on 16 vCPUs (AMD EPYC).", "HSE06 relaxation in VASP, 2 runs (73 atoms): 1,192 to 1,693 s each on 32 vCPUs (AMD EPYC, Intel Xeon).", "HSE06 force constants in VASP, 6 runs (73 atoms): 1,189 to 2,041 s each on 32 vCPUs (AMD EPYC, Intel Xeon).", "PBEsol relaxation in VASP (73 atoms): 484 s on 16 vCPUs (AMD EPYC).", "PBEsol force constants in VASP (73 atoms): 1,884 s on 16 vCPUs (AMD EPYC)."]}